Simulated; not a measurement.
{"molecule": "tBuCl", "what": "The cross section and rate for the ionisation of tert-butyl chloride by electrons, with its polarisability, in the gas", "formula": "C4H9Cl", "smiles": "CC(C)(C)Cl", "about": "Each species is calculated as one molecule in vacuum, in its lowest form found. Molecules are chosen to fill series, and some have never been made.", "series": ["The ions of tert-butyl halides, in the gas"], "method": {"structure": "The lowest form found of the neutral, a singlet, from starts that the learned potential OrbMol-v2 proposed. It was relaxed in ωB97X-D3(BJ), in PySCF.", "cross_section": "The binary-encounter-Bethe (BEB) model of Kim and Rudd (Phys. Rev. A 50, 3954), a formula with no fitted constant, on the binding and kinetic energies of Hartree–Fock orbitals from PySCF 2.15.1. Those are in def2-TZVP. The level with the largest share (96%) of the orbital that ωB97X-D3(BJ)'s ion lacks is moved to ωB97M-V's vertical ionisation energy, as is any that lies above that, and the others keep Hartree–Fock's energies, which are often too deep. The rates depend strongly on those levels, so they're rougher than the peak. It's the total over all the ions that a collision gives, but leaves out excitation followed by autoionisation. Orbitals of like energies are listed together. Atoms beyond Ne have that basis uncontracted, and SBKJC core potentials, after Huo and Kim (Chem. Phys. Lett. 319, 576). Ionisation from those cores is left out.", "on_G₀W₀'s_levels": "The same sum, on ωB97X-D3(BJ)'s orbitals in that basis, with their binding energies from PySCF's G₀W₀ (density-fitted, by analytic continuation), and with no level moved. Each estimates a band of the photoelectron spectrum, without spin–orbit coupling, though beyond about 20 eV a real band often breaks up into satellites. Levels that DFT puts deeper than 40 eV only keep DFT's energies, and are marked so. A level's make-up is Löwdin's, in the free atoms' orbitals.", "dipole_and_polarisability": "ωB97M-V without its VV10 term, in PySCF, with all electrons in x2c-TZVPPall and diffuse functions. The polarisability is the electronic part alone, from the dipole in small static fields."}, "checks_against_measurements": ["On 13 measured peak cross sections of main-group molecules (etchants, CO2 and halides of Si, Ga, Ge and Sn), BEB on Hartree–Fock's levels is off by a mean of 1.54 Å² (20.6%), and it misses the limits that were set beforehand (20% in values, 50% in their differences, and 85% of those with the right sign). Its mean signed error is -9.8%, and its largest is 3.71 Å². Its differences between related molecules are 38% off, and 10 of the 11 that are clearly not zero have the right sign. On those 13, BEB on G₀W₀'s levels is off by 22.7%, and misses the limits too. On 7 more (alcohols, oxides of nitrogen and C2H2), which are too few to judge, the two are off by 12.5% and 20.6%, or 16.1% and 19.5% with a rough value for SiMe4.", "The rates, and the cross sections away from the peak, aren't checked.", "On 240 measured photoelectron bands up to 20 eV, of 50 small closed-shell molecules with no metal (matched in order), G₀W₀ is off by a mean of 0.24 eV (1.6%) and at most 1.0 eV, which passes the limit of 3% that was set beforehand. On 58 measured first bands of closed shells, many with heavy atoms, G₀W₀ is off by a mean of 0.15 eV (1.3%) and at most 0.5 eV, which passes the limit of 3% that was set beforehand. Radicals' aren't checked.", "On 16 measured polarisabilities (of hydrides, halides, three metallocenes and OsO4), ωB97M-V is off by a mean of 0.31 Å³ (3.6%), which passes the limit of 6% that was set beforehand, as do its trends. Its mean signed error is -2.2%, and its largest is 0.93 Å³. Its differences between related molecules are 11% off, and 23 of the 23 that are clearly not zero have the right sign."], "vertical_ionisation_energy_eV": {"ωB97M-V": 10.64, "PBE0-D3(BJ)": 10.45, "r²SCAN-D4": 10.34, "B2GP-PLYP-D3(BJ)": 10.64, "CCSD(T)": 10.74}, "Hartree–Fock_orbitals_[binding_eV,kinetic_eV,electrons]": [[11.5, 27.2, 4, "moved to the ionisation energy"], [13.0, 29.3, 2], [13.5, 32.2, 4], [14.3, 28.6, 2], [15.2, 26.2, 4], [16.9, 25.5, 6], [20.4, 34.3, 2], [25.8, 34.9, 4], [27.8, 24.7, 2], [31.5, 26.4, 2], [306.1, 435.9, 8]], "BEB_cross_section_Å²": {"12 eV": 0.343, "15 eV": 1.45, "20 eV": 4.49, "30 eV": 9.09, "50 eV": 13.0, "70 eV": 13.8, "100 eV": 13.4, "200 eV": 10.5, "500 eV": 6.13, "1000 eV": 3.7}, "its_peak": {"eV": 74, "Å²": 13.8}, "BEB_rate_coefficient_for_Maxwellian_electrons_m³_per_s": {"kT = 2 eV": {"value": 2.3e-16, "with_the_methods'_highest_and_lowest_ionisation_energies": [2.2e-16, 2.6e-16]}, "kT = 3 eV": {"value": 2.1e-15, "with_the_methods'_highest_and_lowest_ionisation_energies": [2.1e-15, 2.3e-15]}, "kT = 5 eV": {"value": 1.6e-14, "with_the_methods'_highest_and_lowest_ionisation_energies": [1.5e-14, 1.7e-14]}, "kT = 10 eV": {"value": 8.9e-14, "with_the_methods'_highest_and_lowest_ionisation_energies": [8.9e-14, 9.2e-14]}}, "on_G₀W₀'s_levels": {"G₀W₀_levels_[binding_eV,kinetic_eV,electrons,make-up]": [[10.9, 27.5, 4, "85% Cl 3p"], [12.5, 29.9, 2, "42% Cl 3p, 37% C 2p"], [12.7, 32.9, 4, "66% C 2p, 26% H 1s"], [13.6, 29.3, 2, "57% C 2p, 41% H 1s"], [14.4, 26.6, 4, "58% C 2p, 34% H 1s"], [15.7, 26.9, 4, "67% C 2p, 24% H 1s"], [16.1, 24.6, 2, "55% C 2p, 21% H 1s"], [18.5, 35.0, 2, "30% C 2p, 27% C 2s"], [22.8, 35.7, 4, "48% C 2s, 32% H 1s"], [23.9, 25.6, 2, "47% Cl 3s, 25% C 2s"], [26.9, 26.5, 2, "44% C 2s, 31% Cl 3s"], [280.1, 435.5, 8, "99% C 1s", "DFT's"]], "BEB_cross_section_Å²": {"12 eV": 0.262, "15 eV": 1.67, "20 eV": 5.15, "30 eV": 10.2, "50 eV": 14.3, "70 eV": 15.0, "100 eV": 14.5, "200 eV": 11.4, "500 eV": 6.57, "1000 eV": 3.95}, "its_peak": {"eV": 72, "Å²": 15.0}, "BEB_rate_coefficient_for_Maxwellian_electrons_m³_per_s": {"kT = 2 eV": 2.4e-16, "kT = 3 eV": 2.4e-15, "kT = 5 eV": 1.8e-14, "kT = 10 eV": 1e-13}, "agreement": "Its first level, at 10.88 eV, is 2% above ωB97M-V's vertical ionisation energy without its spin–orbit shift. Its peak is 9% above that on Hartree–Fock's levels, and its rate at kT = 3 eV is 10% above theirs."}, "in_ωB97M-V": {"dipole_moment_D": 2.18, "mean_polarisability_Å³": 9.95}, "atoms_in_ωB97X-D3(BJ)_Å": "C 0.000 0.000 0.000; C 1.486 0.326 -0.120; C 2.282 -0.873 -0.626; C 1.719 1.558 -0.991; Cl 2.093 0.716 1.545; H -0.405 -0.244 -0.996; H -0.159 -0.864 0.662; H -0.558 0.857 0.404; H 3.357 -0.641 -0.670; H 2.141 -1.744 0.032; H 1.940 -1.142 -1.639; H 2.789 1.809 -1.038; H 1.361 1.358 -2.015; H 1.174 2.427 -0.595", "run_times": ["ωB97X-D3(BJ) relaxations of a neutral species, with its vibrations, and its single points in four functionals and with spin–orbit coupling, and its ions at that structure, its Hartree–Fock orbitals and its dipole in small fields, in PySCF (14 atoms): 419 s on 4 vCPUs (AMD EPYC).", "ωB97X-D3(BJ) single points of a neutral and its cation, with the neutral's Hartree–Fock orbitals and G0W0 levels, in PySCF (14 atoms): 66 s on 4 vCPUs (AMD EPYC)."]}